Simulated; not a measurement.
{"formula": "CsSnPS4", "space_group": "Pnma", "property": "relaxed structure and formation energy", "method": {"name": "r²SCAN+rVV10", "program": "dft", "known_error": "On compounds with a large volume per atom in our tests, it missed measured formation enthalpies by 0.06 eV per atom and volumes by 1.7% on average. Its competing phases and elements may have used any of our builds. Put on one zero, their energies agreed within 0.13 meV per atom in nine of ten, but about one magnetic run in fifty ended in another state."}, "notes": ["The values with spin–orbit coupling rest on a further run, with no atom moved. All the others leave it out.", "The hull is built from a list of measured and predicted phases of these elements, in the same method. Most of those were relaxed by a learned potential and then loosely by DFT, which in a few left the potential's cell as it was.", "A label such as S1 counts that element's sites, in the structure's order.", "Our list of phases has no other structure of this formula, so none was compared.", "The gap in r²SCAN+rVV10 is typically 20 to 30% too narrow, by our tests."], "caution": "Some of these results are doubtful; see the notes after them.", "values": {"formation_energy_eV_per_atom": -0.774, "energy_above_hull_meV_per_atom": 16, "cohesive_energy_eV_per_atom": 3.64, "band_gap_eV": 2.11, "gap_is_direct": false, "least_direct_gap_eV": 2.16, "density_g_per_cm3": 3.61, "volume_Å3_per_atom": 27.01, "magnetic_order": "none", "formation_energy_with_spin_orbit_eV_per_atom": -0.77, "band_gap_with_spin_orbit_eV": 2.09, "least_direct_gap_with_spin_orbit_eV": 2.14, "dimensions_of_bonding": 3, "is_polar": false, "nearest_neighbours_Å": {"P–S": 2.01, "Sn–S": 2.69, "Cs–S": 3.43}, "neighbours": {"Cs": "11 S at 3.43 to 4.21 Å", "Sn": "4 S (1 at 2.69, 2 at 2.81 and 1 at 2.97 Å) [SnS₄, all to one side, with angles of 73, 95 and 142°; 5 more S at 3.46 to 3.54 Å]", "P": "4 S (1 at 2.01, 2 at 2.05 and 1 at 2.08 Å)", "S1": "1 P at 2.08 Å, 1 Sn at 2.69 Å (P–S–Sn 92°) and 1 Cs at 3.43 Å", "S2": "1 P at 2.01 Å, 1 Sn at 2.97 Å (P–S–Sn 85°) and 4 Cs (2 at 3.49, 1 at 4.03 and 1 at 4.21 Å)", "S3": "1 P at 2.05 Å, 1 Sn at 2.81 Å (P–S–Sn 102°) and 3 Cs (1 at 3.60, 1 at 3.73 and 1 at 3.92 Å)"}, "shortest_distances_of_other_pairs_Å": {"Cs–P": 3.86}, "lowest_mixture_of_other_formulas": [{"formula": "Cs2SnP2S6", "space_group": "P2_1/c", "share_of_atoms": 0.786, "formation_energy_eV_per_atom": -0.863, "structure_is_by_analogy": true}, {"formula": "SnS2", "space_group": "P-3m1", "share_of_atoms": 0.214, "formation_energy_eV_per_atom": -0.521, "structure_is_from": "the Materials Project"}], "energy_above_that_mixture_meV_per_atom": 16}, "measured": ["Measured on CsSnPS4 (phase not stated): density 3.5617 g/cm³ (single crystal, 100 K, X-ray)."], "structure": {"cell": {"a": 18.311, "b": 6.667, "c": 6.194}, "sites": [["Cs", "4c", 0.204, 0.25, 0.1156], ["Sn", "4c", 0.5009, 0.25, 0.7867], ["P", "4c", 0.4043, 0.25, 0.3093], ["S", "4c", 0.0169, 0.25, 0.1445], ["S", "4c", 0.3522, 0.25, 0.5955], ["S", "8d", 0.1217, 0.4992, 0.6351]], "relaxed_in": "r²SCAN+rVV10", "before_relaxation": {"source": "a calculated one from the Materials Project", "space_group": "Pnma", "cell": {"a": 18.458, "b": 6.922, "c": 6.325}, "sites": [["Cs", "4c", 0.2009, 0.25, 0.0726], ["Sn", "4c", 0.4786, 0.25, 0.7843], ["P", "4c", 0.4052, 0.25, 0.2808], ["S", "4c", 0.0147, 0.25, 0.1488], ["S", "4c", 0.3494, 0.25, 0.5633], ["S", "8d", 0.1181, 0.5093, 0.6064]]}}, "notes_on_the_results": {"notes": ["DFT reaches this structure both by itself and after a learned potential has taken the relaxation's first steps. No distortion of lower symmetry was looked for, except any that an order of spins or orbitals brings, so the crystal may be unstable against one.", "The crystal's relaxation moved far from the starting structure.", "Through its 4 S, Sn shares an edge with 1 P, and corners with 2 P. Through its 4 S, P shares an edge with 1 Sn, and corners with 2 Sn. That count leaves out Cs.", "The formation energy is relative to bcc Cs, grey Sn, black P (measured enthalpies usually start from red P or else from white P, which lies higher) and orthorhombic S₈.", "No moments survive from a start with parallel spins.", "The band gap is indirect, from a point near k = (0.44, 0.22, 0.5) to the zone-boundary point k = (0, 0, 0.5). At their nearest, the two edges' k-points lie 0.25 Å⁻¹ apart. The least direct gap lies at the zone-boundary point k = (0, 0, 0.5). Here k is in the reciprocal axes of the conventional cell."]}, "run_times": {"relaxation_and_ground_state": ["r²SCAN+rVV10 single point, 3 runs (28 atoms): from 12 s to 15 s (both of those: 12 k-points, spin-polarised) on 16 vCPUs (AMD EPYC), summing to 41 s.", "r²SCAN+rVV10 single point (28 atoms, 12 k-points): 22 s on 4 vCPUs (AMD EPYC).", "r²SCAN+rVV10 relaxation, 2 runs (28 atoms, 12 k-points): 22 s (10 steps) and 23 s (11 steps) on 16 vCPUs (AMD EPYC).", "r²SCAN+rVV10 single point with band energies, 6 runs (28 atoms, 12 k-points): from 8 s (bands at 6 k-points) to 17 s (bands at 33 k-points) on 16 vCPUs (AMD EPYC), summing to 77 s.", "r²SCAN+rVV10+SOC single point with band energies (28 atoms, 12 k-points, bands at 15 k-points): 31 s on 16 vCPUs (AMD EPYC).", "Together these used 53 vCPU-minutes."]}}